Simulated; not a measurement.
{"formula": "Ag5Al4", "space_group": "P-1", "property": "plasma frequency and Fermi velocity", "method": {"name": "r²SCAN", "program": "The DFT code and BoltzTraP2 26.3.1", "known_error": "In our tests on 28 metals, its plasma frequencies missed the measured ones by 13% in the median and were mostly too high, most of all in the magnets Fe and FeSn, at 1.7 and 2.6 times the measured."}, "notes": ["BoltzTraP2 interpolated the bands from 5412 irreducible k-points. The sums over the Fermi surface are at 300 K, without spin–orbit coupling. The plasma frequency is Drude's, unscreened. All electrons are taken to have one mean free path λ, which isn't calculated. Correlations that make electrons heavier are left out."], "structure": {"cell": {"a": 5.041, "b": 5.027, "c": 6.948, "alpha": 96.58, "beta": 97.61, "gamma": 120.01}, "sites": [["Ag", "1a", 0, 0, 0], ["Ag", "2i", 0.1323, 0.4503, 0.3466], ["Ag", "2i", 0.3407, 0.6705, 0.9985], ["Al", "2i", 0.2167, 0.2205, 0.6716], ["Al", "2i", 0.4461, 0.1058, 0.3284]], "relaxed_in": "r²SCAN", "starting_structure": "a calculated one from the Alexandria database"}, "values": {"plasma_frequency_eV": 5.92, "rms_fermi_velocity_1e5_m_per_s": 10.7, "resistivity_times_mean_free_path_1e-16_ohm_m2": 16.2, "lowest_plasma_frequency_eV": 5.64, "highest_plasma_frequency_eV": 6.3, "resistivity_times_mean_free_path_along_best_axis_1e-16_ohm_m2": 15.2, "resistivity_times_mean_free_path_along_worst_axis_1e-16_ohm_m2": 17.0}, "ground_state": {"method": "r²SCAN", "program": "dft", "energy_above_hull_meV_per_atom": 21, "magnetic_order": "none"}, "notes_on_the_results": {"notes": ["The plasma frequency is 6.30 eV at 4° from the normal to the ab plane, 5.79 at 8° from a and 5.64 at 11° from the normal to the ac plane, with a root mean square of 5.92. On their own k-mesh, these sums have 0.19 states per eV and atom at the Fermi level.", "The resistivity times λ is 15.2 × 10⁻¹⁶ Ω m² at 4° from the normal to the ab plane, 16.3 at 16° from a and 17.0 at 18° from the normal to the ac plane, with a harmonic mean of 16.2."]}, "run_times": {"this_property": ["r²SCAN single point with band energies, 12 runs (9 atoms, 320 k-points): from 12 s (bands at 244 k-points) to 24 s (bands at 974 k-points) on 16 vCPUs (AMD EPYC), summing to 3.6 min.", "BoltzTraP2, band interpolation and Boltzmann transport, 3 runs (9 atoms): from 12 s (4 bands, 244 irreducible k-points) to 31 s (5 bands, 1,948 irreducible k-points) on 4 vCPUs (AMD EPYC), summing to 59 s.", "BoltzTraP2, band interpolation and Boltzmann transport (9 atoms, 5 bands, 5,412 irreducible k-points): 65 s on 32 vCPUs (AMD EPYC).", "Together these used 96 vCPU-minutes."]}}